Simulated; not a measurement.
{"molecule": "Al(EtCp)Me", "what": "The cross section and rate for the ionisation of (ethylcyclopentadienyl)(methyl)aluminium by electrons, with its polarisability, in the gas", "formula": "C8H12Al", "ligands": {"EtCp": "ethylcyclopentadienyl", "Me": "methyl"}, "about": "Each species is calculated as one molecule in vacuum, in its lowest form found. Molecules are chosen to fill series, and some have never been made.", "series": ["The ions of M(EtCp)Me, in the gas", "The ions of AlMeX, in the gas", "The ions of Al(EtCp)Meₙ, in the gas"], "method": {"structure": "The lowest form found of the neutral, a doublet, from starts that the learned potential OrbMol-v2 proposed. It was relaxed in ωB97X-D3(BJ), in PySCF.", "cross_section": "The binary-encounter-Bethe (BEB) model of Kim and Rudd (Phys. Rev. A 50, 3954), a formula with no fitted constant, on the binding and kinetic energies of Hartree–Fock orbitals from PySCF 2.15.1. Those are in def2-TZVP. The level with the largest share (96%) of the orbital that ωB97X-D3(BJ)'s ion lacks is moved to ωB97M-V's vertical ionisation energy, as is any that lies above that, and the others keep Hartree–Fock's energies, which are often too deep. The rates depend strongly on those levels, so they're rougher than the peak. It's the total over all the ions that a collision gives, but leaves out excitation followed by autoionisation. Orbitals of like energies are listed together. Atoms beyond Ne have that basis uncontracted, and SBKJC core potentials, after Huo and Kim (Chem. Phys. Lett. 319, 576). Ionisation from those cores is left out.", "on_G₀W₀'s_levels": "The same sum, on ωB97X-D3(BJ)'s orbitals in that basis, with their binding energies from PySCF's G₀W₀ (density-fitted, by analytic continuation), and with no level moved. Each estimates a band of the photoelectron spectrum, without spin–orbit coupling, though beyond about 20 eV a real band often breaks up into satellites. Levels that DFT puts deeper than 40 eV only keep DFT's energies, and are marked so. A level's make-up is Löwdin's, in the free atoms' orbitals. Each spin has levels of its own, which only roughly stand for the ion's multiplets.", "dipole_and_polarisability": "ωB97M-V without its VV10 term, in PySCF, with all electrons in x2c-TZVPPall and diffuse functions. The polarisability is the electronic part alone, from the dipole in small static fields."}, "checks_against_measurements": ["On 13 measured peak cross sections of main-group molecules (etchants, CO2 and halides of Si, Ga, Ge and Sn), BEB on Hartree–Fock's levels is off by a mean of 1.54 Å² (20.6%), and it misses the limits that were set beforehand (20% in values, 50% in their differences, and 85% of those with the right sign). Its mean signed error is -9.8%, and its largest is 3.71 Å². Its differences between related molecules are 38% off, and 10 of the 11 that are clearly not zero have the right sign. On those 13, BEB on G₀W₀'s levels is off by 22.7%, and misses the limits too. On 7 more (alcohols, oxides of nitrogen and C2H2), which are too few to judge, the two are off by 12.5% and 20.6%, or 16.1% and 19.5% with a rough value for SiMe4.", "The rates, and the cross sections away from the peak, aren't checked.", "On 240 measured photoelectron bands up to 20 eV, of 50 small closed-shell molecules with no metal (matched in order), G₀W₀ is off by a mean of 0.24 eV (1.6%) and at most 1.0 eV, which passes the limit of 3% that was set beforehand. On 58 measured first bands of closed shells, many with heavy atoms, G₀W₀ is off by a mean of 0.15 eV (1.3%) and at most 0.5 eV, which passes the limit of 3% that was set beforehand. Radicals' aren't checked.", "On 16 measured polarisabilities (of hydrides, halides, three metallocenes and OsO4), ωB97M-V is off by a mean of 0.31 Å³ (3.6%), which passes the limit of 6% that was set beforehand, as do its trends. It had no case like this one, so this counts as unchecked."], "vertical_ionisation_energy_eV": {"ωB97M-V": 5.88, "PBE0-D3(BJ)": 6.02, "r²SCAN-D4": 6.07, "B2GP-PLYP-D3(BJ)": 5.93, "CCSD(T)": 5.97}, "Hartree–Fock_orbitals_[binding_eV,kinetic_eV,electrons]": [[6.5, 19.4, 1, "moved to the ionisation energy"], [8.7, 29.5, 1], [9.3, 26.6, 3], [10.9, 22.6, 1], [11.9, 24.1, 1], [13.1, 31.5, 2], [13.5, 34.7, 2], [13.9, 30.7, 2], [14.2, 25.3, 2], [14.4, 27.4, 2], [14.7, 33.5, 3], [15.1, 34.4, 3], [15.5, 27.4, 2], [16.7, 25.0, 4], [18.7, 30.0, 2], [19.9, 32.5, 2], [20.5, 34.9, 2], [23.1, 36.1, 2], [24.4, 31.9, 2], [26.2, 40.3, 4], [28.8, 36.4, 2], [32.5, 36.8, 2], [305.6, 435.9, 16]], "BEB_cross_section_Å²": {"8 eV": 0.684, "10 eV": 1.52, "12 eV": 2.73, "15 eV": 4.83, "20 eV": 9.52, "30 eV": 16.3, "50 eV": 21.6, "70 eV": 22.4, "100 eV": 21.5, "200 eV": 16.6, "500 eV": 9.6, "1000 eV": 5.78}, "its_peak": {"eV": 69, "Å²": 22.4}, "BEB_rate_coefficient_for_Maxwellian_electrons_m³_per_s": {"kT = 2 eV": {"value": 2e-15, "with_the_methods'_highest_and_lowest_ionisation_energies": [1.8e-15, 2e-15]}, "kT = 3 eV": {"value": 9.1e-15, "with_the_methods'_highest_and_lowest_ionisation_energies": [8.6e-15, 9.1e-15]}, "kT = 5 eV": {"value": 4.1e-14, "with_the_methods'_highest_and_lowest_ionisation_energies": [4e-14, 4.1e-14]}, "kT = 10 eV": {"value": 1.8e-13, "with_the_methods'_highest_and_lowest_ionisation_energies": [1.7e-13, 1.8e-13]}}, "on_G₀W₀'s_levels": {"G₀W₀_levels_[binding_eV,kinetic_eV,electrons,make-up]": [[6.2, 19.9, 1, "37% Al 3s, 31% Al 3p"], [8.6, 30.8, 1, "88% C 2p"], [9.0, 29.4, 1, "82% C 2p"], [9.2, 28.4, 2, "90% C 2p"], [10.4, 23.3, 1, "72% C 2p"], [11.0, 24.2, 1, "73% C 2p"], [12.3, 32.4, 2, "58% C 2p, 40% H 1s"], [12.5, 35.8, 2, "71% C 2p, 26% H 1s"], [13.0, 31.4, 2, "72% C 2p, 26% H 1s"], [13.4, 29.0, 4, "65% C 2p, 32% H 1s"], [13.5, 31.7, 3, "70% C 2p, 26% H 1s"], [13.7, 34.7, 3, "72% C 2p, 25% H 1s"], [14.3, 28.8, 2, "74% C 2p"], [14.9, 23.9, 2, "80% C 2p"], [15.5, 26.4, 2, "62% C 2p, 31% H 1s"], [16.9, 31.3, 2, "64% C 2p, 21% H 1s"], [17.8, 32.1, 2, "53% C 2p, 25% H 1s"], [18.2, 35.5, 2, "53% C 2p, 23% C 2s"], [20.5, 37.0, 2, "38% C 2s, 30% C 2p"], [21.4, 32.7, 2, "52% C 2s, 38% H 1s"], [22.5, 41.0, 4, "54% C 2s, 29% C 2p"], [24.8, 37.0, 2, "59% C 2s, 20% C 2p"], [27.3, 37.3, 2, "62% C 2s, 24% C 2p"], [279.6, 435.5, 16, "99% C 1s", "DFT's"]], "BEB_cross_section_Å²": {"8 eV": 0.492, "10 eV": 1.34, "12 eV": 2.62, "15 eV": 5.41, "20 eV": 10.9, "30 eV": 18.5, "50 eV": 24.1, "70 eV": 24.9, "100 eV": 23.7, "200 eV": 18.3, "500 eV": 10.5, "1000 eV": 6.3}, "its_peak": {"eV": 67, "Å²": 24.9}, "BEB_rate_coefficient_for_Maxwellian_electrons_m³_per_s": {"kT = 2 eV": 1.8e-15, "kT = 3 eV": 9.1e-15, "kT = 5 eV": 4.5e-14, "kT = 10 eV": 2e-13}, "agreement": "Its first level, at 6.23 eV, is 6% above ωB97M-V's vertical ionisation energy. Its peak is 11% above that on Hartree–Fock's levels, and its rate at kT = 3 eV is within 1% of theirs."}, "in_ωB97M-V": {"dipole_moment_D": 1.23, "mean_polarisability_Å³": 19.7}, "atoms_in_ωB97X-D3(BJ)_Å": "Al 0.000 0.000 0.000; C -0.413 -2.189 -0.379; C 0.017 -2.016 0.967; C 1.272 -2.573 1.584; C 1.044 -3.962 2.191; C -0.973 -1.233 1.623; C -2.051 -1.011 0.709; C -1.708 -1.599 -0.519; H 0.131 -2.738 -1.149; H 1.636 -1.882 2.361; H 2.064 -2.626 0.820; H 1.970 -4.356 2.638; H 0.273 -3.926 2.977; H 0.703 -4.676 1.424; H -0.937 -0.915 2.666; H -2.944 -0.418 0.911; H -2.285 -1.544 -1.442; C 1.912 0.457 0.343; H 2.163 1.448 -0.066; H 2.581 -0.288 -0.123; H 2.120 0.469 1.427", "run_times": ["ωB97X-D3(BJ) relaxations of a neutral species, with its vibrations, and its single points in four functionals and with spin–orbit coupling, and its ions at that structure, its Hartree–Fock orbitals and its dipole in small fields, in PySCF (21 atoms): 1,540 s on 8 vCPUs (AMD EPYC).", "ωB97X-D3(BJ) single points of a neutral and its cation, with the neutral's Hartree–Fock orbitals and G0W0 levels, in PySCF (21 atoms): 300 s on 8 vCPUs (AMD EPYC)."]}